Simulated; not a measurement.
{"formula": "AgCoS2", "space_group": "R-3m", "property": "effective masses", "method": {"name": "r²SCAN without spin–orbit coupling or phonons, as the bare bands' conductivity masses, averaged over each edge's carriers at 300 K", "program": "The DFT code and BoltzTraP2 26.3.1", "known_error": "We have no test on the edges of a gap that may lie between d levels, whose masses depend strongly on the functional."}, "notes": ["A carrier's mass is the harmonic mean over directions.", "The distance to the next band is the least at one k-point, among the states within 0.1 eV of the edge.", "Coordinates of k are in the reciprocal axes of the conventional cell.", "The remaining notes are on the crystal's structure and ground state.", "r²SCAN puts Cu's and Ag's filled d levels too high, so such a compound's gap is typically 0.6 to 1.1 eV too narrow, and can close."], "caution": "Some of these results are doubtful; see the notes after them.", "structure": {"cell": {"a": 3.349, "c": 21.201}, "sites": [["Ag", "3a", 0, 0, 0], ["Co", "3b", 0, 0, 0.5], ["S", "6c", 0, 0, 0.1125]], "relaxed_in": "r²SCAN", "starting_structure": "a calculated one from the Open Quantum Materials Database"}, "values": {"electron_mass_mₑ": 0.45, "electron_masses_by_direction_mₑ": {"in the ab plane": 0.49, "along c": 0.39}, "electron_density_of_states_mass_mₑ": 1.5, "effective_density_of_conduction_states_at_300_K_per_cm3": 4.8e+19, "conduction_bottom_at": "near k = (0, 0.3, 0.87)", "distance_to_the_next_conduction_band_eV": 1.62, "hole_mass_mₑ": 1.8, "hole_masses_by_direction_mₑ": {"in the ab plane": 2.2, "along c": 1.3}, "hole_density_of_states_mass_mₑ": 4.7, "effective_density_of_valence_states_at_300_K_per_cm3": 2.5e+20, "valence_top_at": "near k = (0.05, 0, 1.4)", "distance_to_the_next_valence_band_eV": 0.0}, "ground_state": {"method": "r²SCAN", "program": "dft", "energy_above_hull_meV_per_atom": 0, "magnetic_order": "none"}, "notes_on_the_results": {"notes": ["HSE06 puts the valence top at zone-boundary point k = (0, 0, 1.5), so the holes' masses may differ from these.", "The gap of these bands, 0.63 eV, is well under HSE06's with spin–orbit coupling, 1.23, but HSE06 can overstate the gaps of such compounds, so either may be the nearer."]}, "run_times": {"this_property": ["r²SCAN single point with band energies, 7 runs (4 atoms, 432 k-points): from 5 s (bands at 2 k-points) to 10 s (bands at 285 k-points) on 4 vCPUs (AMD EPYC), summing to 51 s.", "BoltzTraP2, band interpolation and Boltzmann transport (4 atoms, 3 bands, 591 irreducible k-points): 60 s on 4 vCPUs (AMD EPYC).", "Together these used 7.4 vCPU-minutes."]}}